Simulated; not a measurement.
{"defect": "interstitial Na", "place": "2.3 Å into the amorphous SiO₂ from interface 2, the C face, (000-1), of 4H-SiC under SiO₂", "stack": "SiO₂ on the polar faces of 4H-SiC", "series": ["interstitial Na in a stack of SiO₂ on the polar faces of 4H-SiC, by its depth at interface 2, the C face, (000-1), of 4H-SiC under SiO₂"], "model": "The clean cell has 282 atoms and is 11.1 × 11.1 Å in the plane. It repeats 15 Å of 4H-SiC and 11 Å of amorphous SiO₂, with no vacuum. In the plane the 4H-SiC has r²SCAN's lattice constant (a = 3.078 Å). The film is one small, fully bonded network of about 2.2 g/cm³, which stands in for the glass. Interface 1 has 11 Si–O bonds to the film, with one C adatom on three Si. Interface 2 has eight C–Si and three C–O bonds to the film. The cell is one of 48 networks that were annealed by switching bonds under a model of springs, with eight H atoms on chosen sorts of site. The learned potential PET-MAD relaxed the lowest, and r²SCAN chose among eight for a low energy, a clean gap, a small field in the channel and a usual density. The cell was aged until 47 anneals and pushes with PET-MAD proposed nothing that r²SCAN put 0.01 eV lower. r²SCAN then relaxed its atoms and its period. A real interface has many local structures, and this is only one.", "method": "Plane-wave PAW DFT in our DFT code, with waves that fade out about a cutoff of 510 eV and end at 561, the one k-point (¼, ¼, ¼) and 0.01 eV of Gaussian smearing. The meta-GGA r²SCAN and the screened hybrid HSE06 each relaxed all the atoms, at a fixed lattice. The learned potential PET-MAD, which knows no charge, relaxed 78 starts near this site and proposed 27 forms. Rough neutral single points, and then the relaxed states' orbitals, suggested which charges could be stable with the Fermi level between about -1.6 and 4.7 eV on HSE06's scale below. No charge past ±4 was tried, nor past ±2 in a cell that differs from the clean one only by an O atom or an added H. r²SCAN relaxed the likeliest forms, and some that were built by rule, with the charge +1, 0 or −1. In each charge that it held, it also relaxed any new form among the lowest two that another learned potential found from those forms and 32 or more distortions. That search had two rounds, whose starts and forms are counted together, repeats included. The second had more and other distortions, and handed up to twice as many forms to r²SCAN. HSE06 relaxed the lowest of them and further starts, with the charge +1, 0 or −1. Each charge's lowest state was then solved again, in every functional, with a free spin and a search for lower electronic states. A charge counts only if it stays at the defect. Its periodic images are removed by this study's own solution of Komsa and Pasquarello's model, with a Gaussian charge and a fitted dipole between layers of calculated permittivity, lined up at the far atoms. As a check, HSE06 relaxed each state again in a cell of twice the area, without that search. A layer's band edges are calculated apart, in the same functional on a k-mesh, and lined up by the potential at its inner atoms. They are the bulk material's, and lack a thin layer's confinement, though a monolayer's are those of the lone sheet. A crystal's have r²SCAN's shift from spin–orbit coupling, which nothing else has, and a glass's lie in the tails of its bands. No energy has vibrations or temperature.", "known_errors": "Against 10 measured levels of dangling bonds at Si and SiC under SiO₂, HSE06 was 0.58 eV off on average (28% of the gap). That failed our check, as it did no better between like cases than predicting no change. On Si its +1/0 levels were on average 0.31 eV too low (28%), and its 0/−1 levels 0.13 eV too high (12%). On SiC those of a C adatom over a second-layer C, which may not be the measured centre, were 2.01 eV too high (62%). On the hollow site, which was tried afterwards, its +1/0 level was 0.43 eV too low (13%), and its 0/−1 level 0.92 eV too high (28%). Against 46 measured levels of main-group defects in bulk crystals, placed in the middle of such stacks' channels, HSE06 gave a value for 43, and was 0.13 eV off on average (7% of the gap). That missed our marks, but beat predicting no change between like cases. Against 24 measured levels of transition metals placed likewise, HSE06 was 0.18 eV off on average (13% of the gap). That passed our check. Against 9 measured levels in insulators, which are less surely assigned, HSE06 gave a value for 7, and was 0.54 eV off on average (8% of the insulator's calculated gap), mostly too low. That missed our marks, but beat predicting no change between like cases. Against 36 measured valence offsets at insulators, HSE06 was 0.73 eV off on average (36% of their size), mostly too low. That missed our marks, but beat predicting no change between like cases. HSE06's isotropic hyperfine couplings were a median of 22% from 9 measured ones. That missed our marks, but beat predicting no change between like cases. This stack's HSE06 barrier for holes from 4H-SiC into amorphous SiO₂, at its (0001) face, is 0.64 eV (23%) under the median of 4 laboratories' measurements, which span 1.1 eV. This stack's HSE06 barrier for electrons from the valence edge of 4H-SiC into amorphous SiO₂, at its (0001) face, is 0.72 eV (12%) under one laboratory's measurement. A 4×4 k-mesh moved r²SCAN's formation energies of seven defects by up to 0.03 eV (about 1%) in a stack on Si that is 12 Å wide, and a Si vacancy's by 0.18 eV (about 5%) in one of 11 Å. The search for forms had one round unless the method says two, and it can miss a lower one, above all in a glass. After one round, a harder search put some charge over 0.1 eV lower in r²SCAN in 18 of 70 random defects, by 0.55 eV on average (19% of those formation energies) and up to 1.3. After two, a third round did so in 8 of 50 others, by 0.47 eV on average (23% of those formation energies) and up to 1.0. A state with fewer than two unpaired electrons had our DFT code's light search for lower electronic states, and its standard one lowered none of 180 such states. In 139 defects, VASP's r²SCAN levels on the same structures differed by 0.02 eV on average (0.8% of the first layer's HSE06 gap).", "notes": ["In HSE06 these atoms have left their sites in the clean stack, by up to 1.7 Å: in charge −1, O256. The energies and levels of such a charge include that rearrangement.", "In charge 0 the atoms ended in different forms in HSE06 and r²SCAN, so part of their difference is one of structure.", "In HSE06's charge 0 and −1 the defect's rebonding has left C3 short of a bond, about 5 Å away and 1.0 Å into the 4H-SiC from interface 2, the C face, (000-1), of 4H-SiC under SiO₂. In charge 0 an unpaired electron is centred there. In HSE06's charge 0 the defect's rebonding has left C32 short of a bond, about 6 Å away and 3.2 Å into the 4H-SiC from interface 2, the C face, (000-1), of 4H-SiC under SiO₂. A carrier on such an atom counts as staying at the defect, but the place given and the model of the images don't follow it there. ", "In HSE06's charge 0 and −1 one of the interface's own C–O bonds has broken (C3–O256), which takes up to two electrons. A level that breaks it may be the stack's own, and not the defect's.", "The defect may have further levels in its own layer's wider gap, since a charge whose orbital lies in the bands of 4H-SiC can't be kept on it here.", "In charge +1 it lies 4.1 Å into the amorphous SiO₂ from interface 2, the C face, (000-1), of 4H-SiC under SiO₂.", "At a level outside the gap of 4H-SiC, one of the two charges would in time give its carrier to those bands. It stays at the defect here, since this thin cell's gap is wider or its own atoms hold it."], "conventions": "Edges, levels and orbitals count from each functional's own valence edge of 4H-SiC, where that layer comes nearest to the defect. A formation energy has the Fermi level there, and exchanges atoms with bcc Na. A solid element has its r²SCAN structure, a dense k-mesh, and no spin unless it's Cr, Mn, Fe, Co or Ni. A hybrid's energy for a metal is a doubtful zero, as the program often warned there of an unstable state, and its search lowered Co and Ni by 0.1 to 0.3 eV an atom. Atoms keep their numbers in the clean stack. The near atoms' places count from the defect's centre, with z across the layers. Each is at its periodic image nearest that, so a bond may cross the cell's edge. An IAO charge is an atom's charge in our DFT code's intrinsic atomic orbitals. A distortion includes any shift of whole layers against each other, which so small a cell can exaggerate.", "band_edges_eV": {"HSE06": {"4H-SiC": {"valence": 0.0, "conduction": 3.13}, "amorphous SiO₂": {"valence": -2.26, "conduction": 5.21}}, "HISS": {"4H-SiC": {"valence": 0.0, "conduction": 3.67}, "amorphous SiO₂": {"valence": -2.59, "conduction": 5.95}}, "TASK": {"4H-SiC": {"valence": 0.0, "conduction": 2.96}, "amorphous SiO₂": {"valence": -2.03, "conduction": 6.47}}, "r²SCAN": {"4H-SiC": {"valence": 0.0, "conduction": 2.6}, "amorphous SiO₂": {"valence": -1.84, "conduction": 4.53}}, "G₀W₀ from HSE06, in the bulk crystal, on HSE06's scale, with no like correction to the defect's levels": {"known_error": "G₀W₀'s edges aren't shown to be better than the hybrids'. It has no vertex terms or vibrations, its gap of Si is 1.41 eV, or 26% over the 1.12 measured at room temperature, and a start from r²SCAN made seven crystals' gaps 6 to 15% narrower.", "4H-SiC": {"valence": -0.68, "conduction": 3.01}}}, "lowest held charges as the Fermi level rises through the gap of 4H-SiC": {"HSE06": ["+1", "−1"], "HISS": ["+1", "−1"], "TASK": ["+1", "−1"], "r²SCAN": ["+1", "−1"]}, "charge_transition_levels": [{"charges": "+1/0", "eV": {"HSE06": 3.21, "HISS": 3.41, "TASK": 3.15, "r²SCAN": 2.65}, "against 4H-SiC": {"over the conduction edge": ["HSE06", "TASK", "r²SCAN"], "in the gap": ["HISS"]}, "in_HSE06": {"both_charges_can_be_the_lowest": false, "mass_weighted_distortion_angstrom_root_u": 14.4, "note": "The two charges differ in their bonds, so the distortion and any relaxation energy include that rebonding, which may have a barrier.", "from the edges of 4H-SiC, eV": {"over_valence": 3.21, "under_conduction": -0.08}, "from the edges of amorphous SiO₂, eV": {"over_valence": 5.48, "under_conduction": 1.99}, "at the fixed atoms of charge 0": {"vertical_level_eV": 0.63, "relaxation_energy_eV": 2.59}, "eV in a cell of twice the area": 3.2}}, {"charges": "+1/−1", "eV": {"HSE06": 2.78, "HISS": 3.11, "TASK": 2.59, "r²SCAN": 2.28}, "against 4H-SiC": {"in the gap": ["HSE06", "HISS", "TASK", "r²SCAN"]}, "in_HSE06": {"both_charges_can_be_the_lowest": true, "mass_weighted_distortion_angstrom_root_u": 15.2, "note": "The two charges differ in their bonds, so the distortion and any relaxation energy include that rebonding, which may have a barrier.", "from the edges of 4H-SiC, eV": {"over_valence": 2.78, "under_conduction": 0.36}, "from the edges of amorphous SiO₂, eV": {"over_valence": 5.04, "under_conduction": 2.43}, "eV in a cell of twice the area": 2.8}}, {"charges": "0/−1", "eV": {"HSE06": 2.34, "HISS": 2.81, "TASK": 2.02, "r²SCAN": 1.92}, "against 4H-SiC": {"in the gap": ["HSE06", "HISS", "TASK", "r²SCAN"]}, "in_HSE06": {"both_charges_can_be_the_lowest": false, "mass_weighted_distortion_angstrom_root_u": 5.6, "note": "The two charges differ in their bonds, so the distortion and any relaxation energy include that rebonding, which may have a barrier.", "from the edges of 4H-SiC, eV": {"over_valence": 2.34, "under_conduction": 0.8}, "from the edges of amorphous SiO₂, eV": {"over_valence": 4.6, "under_conduction": 2.87}, "at the fixed atoms of charge 0": {"vertical_level_eV": 3.0, "relaxation_energy_eV": 0.66}, "eV in a cell of twice the area": 2.41}}], "U = E(q+1) + E(q−1) − 2E(q), in eV, by q": {"0": {"HSE06": -0.88, "HISS": -0.6, "TASK": -1.13, "r²SCAN": -0.73}}, "charge_states": [{"charge": "+1", "formation_energy_eV": {"HSE06": -3.21, "HISS": -3.58, "r²SCAN": -2.97}, "in_HSE06": {"net_spin_moment_mu_B": 0, "atoms": [{"atom": "Na283", "bonds_angstrom": {"O251": 2.589, "O269": 2.675, "O239": 2.706}, "bond_angles_degrees": [96.6, 128.9, 134.4], "iao_charge": 0.86}], "new_bonds_angstrom": {"O239–Na283": 2.71, "O251–Na283": 2.59, "O269–Na283": 2.68}, "largest_move_of_a_host_atom_angstrom": {"within 5 Å": 0.14, "beyond": 0.11}, "included_correction_for_periodic_images_eV": 0.18, "near_atoms_angstrom": {"H187": [0.41, 0.39, 1.95], "O260": [-0.15, 1.62, -1.23], "O246": [-1.92, -0.59, 0.61], "O266": [2.07, -1.07, 0.6], "O251": [-0.13, -2.39, 0.58], "Na283": [0.62, -1.7, -1.8], "Si216": [-1.08, 1.01, -2.43], "O223": [-2.08, -0.16, -1.98], "Si198": [-1.61, -2.07, 1.19], "Si206": [1.36, -2.39, 1.23], "C2": [0.5, 0.38, 3.04], "Si201": [-2.88, 0.51, 1.35], "Si212": [1.09, 2.66, -1.54], "O269": [0.03, 0.33, -3.44], "O256": [-0.68, 3.06, 1.59], "O275": [1.96, 2.91, -0.21], "O255": [3.5, 1.08, 0.5], "Si17": [-0.78, 1.58, 3.67], "O239": [2.31, -2.98, -3.49]}}, "change of HSE06's formation energy in a cell of twice the area, eV": 0.02}, {"charge": "0", "formation_energy_eV": {"HSE06": 0.01, "HISS": -0.17, "r²SCAN": -0.32}, "in_HSE06": {"net_spin_moment_mu_B": 1, "atoms": [{"atom": "Na283", "bonds_angstrom": {"H187": 2.072, "O260": 2.138, "O246": 2.285, "O251": 2.382, "O266": 2.425, "O256": 2.573}, "iao_charge": 0.83}, {"atom": "C3", "bonds_angstrom": {"Si17": 1.81, "Si20": 1.811, "Si18": 1.813}, "bond_angles_degrees": [117.5, 119.0, 121.8], "iao_charge": -0.89, "iao_charge_in_the_clean_stack": -0.56}, {"atom": "O256", "bonds_angstrom": {"Si214": 1.633, "Si17": 1.775, "Na283": 2.573}, "bond_angles_degrees": [105.5, 119.6, 122.8], "iao_charge": -0.96, "iao_charge_in_the_clean_stack": -0.67}, {"atom": "Si17", "bonds_angstrom": {"O256": 1.775, "C3": 1.81, "C2": 1.873, "C13": 1.878}, "bond_angles_degrees": [88.9, 92.4, 101.4, 114.7, 118.6, 125.2], "iao_charge": 1.23, "iao_charge_in_the_clean_stack": 1.08}, {"atom": "C32", "bonds_angstrom": {"Si58": 1.841, "Si46": 1.843, "Si48": 1.844}, "bond_angles_degrees": [108.6, 109.3, 109.6], "iao_charge": -1.1, "iao_charge_in_the_clean_stack": -1.07}], "new_bonds_angstrom": {"Si17–O256": 1.78, "H187–Na283": 2.07, "O246–Na283": 2.28, "O251–Na283": 2.38, "O256–Na283": 2.57, "O260–Na283": 2.14, "O266–Na283": 2.43}, "broken_bonds_angstrom": {"C3–O256": 2.51, "Si17–C32": 2.55}, "largest_move_of_a_host_atom_angstrom": {"within 5 Å": 1.07, "beyond": 0.23}, "hirshfeld_spins": {"C3": 0.55}, "hyperfine_couplings_MHz": [{"atom": "C3", "isotope": "C-13", "isotropic": 62.0, "principal_values": [-2.6, -2.6, 191.1]}, {"atom": "C32", "isotope": "C-13", "isotropic": 58.9, "principal_values": [50.8, 51.1, 74.9]}, {"atom": "Si20", "isotope": "Si-29", "isotropic": 35.8, "principal_values": [35.0, 35.2, 37.3]}, {"atom": "O256", "isotope": "O-17", "isotropic": -18.8, "principal_values": [-34.1, -11.2, -11.1]}], "localised_orbitals": [{"eV": 0.72, "spin": "up", "filling": 1.0, "share_on_the_near_atoms": 0.71, "largest_shares": {"C3": 0.29, "C32": 0.27}}, {"eV": 3.03, "spin": "down", "filling": 0.0, "share_on_the_near_atoms": 0.75, "largest_shares": {"C3": 0.49}}], "included_correction_for_periodic_images_eV": -0.03, "near_atoms_angstrom": {"Na283": [0.0, 0.0, 0.0], "H187": [0.76, 0.15, 1.92], "O260": [-0.12, 1.59, -1.42], "O246": [-2.11, -0.65, 0.6], "O251": [-0.19, -2.29, 0.63], "O266": [2.06, -1.11, 0.64], "O256": [-0.91, 2.07, 1.23], "O223": [-2.02, -0.19, -2.04], "Si198": [-1.7, -2.11, 1.23], "Si216": [-1.08, 0.99, -2.61], "C2": [0.51, 0.36, 2.96], "Si206": [1.32, -2.44, 1.23], "Si212": [1.12, 2.66, -1.64], "Si201": [-3.12, 0.44, 1.31], "O275": [1.95, 2.82, -0.26], "Si17": [-0.82, 1.68, 2.95], "O255": [3.46, 1.05, 0.53], "Si214": [-2.18, 2.94, 0.67], "C13": [-2.57, 1.02, 2.99], "C3": [-0.34, 3.39, 3.28], "Si20": [1.39, 3.87, 3.54], "C32": [-0.77, 1.63, 5.5], "Si18": [-1.62, 4.59, 3.75], "Si46": [-1.18, -0.04, 6.16], "Si48": [0.91, 2.13, 6.08], "Si58": [-2.02, 2.83, 6.14]}}, "change of HSE06's formation energy in a cell of twice the area, eV": 0.0}, {"charge": "−1", "formation_energy_eV": {"HSE06": 2.35, "HISS": 2.65, "r²SCAN": 1.6}, "in_HSE06": {"net_spin_moment_mu_B": 0, "atoms": [{"atom": "Na283", "bonds_angstrom": {"H187": 2.062, "O260": 2.149, "O246": 2.26, "O256": 2.358, "O266": 2.404, "O251": 2.435}, "iao_charge": 0.83}, {"atom": "C3", "bonds_angstrom": {"Si20": 1.775, "Si18": 1.783, "Si17": 1.799}, "bond_angles_degrees": [110.8, 111.8, 114.6], "iao_charge": -1.2, "iao_charge_in_the_clean_stack": -0.56}, {"atom": "O256", "bonds_angstrom": {"Si214": 1.619, "Si201": 1.853, "Na283": 2.358}, "bond_angles_degrees": [90.3, 97.9, 149.1], "iao_charge": -0.99, "iao_charge_in_the_clean_stack": -0.67}], "new_bonds_angstrom": {"H187–Na283": 2.06, "Si201–O256": 1.85, "O246–Na283": 2.26, "O251–Na283": 2.44, "O256–Na283": 2.36, "O260–Na283": 2.15, "O266–Na283": 2.4}, "broken_bonds_angstrom": {"C3–O256": 2.94}, "largest_move_of_a_host_atom_angstrom": {"within 5 Å": 1.68, "beyond": 0.16}, "included_correction_for_periodic_images_eV": -0.05, "near_atoms_angstrom": {"Na283": [0.03, 0.02, 0.03], "H187": [0.46, 0.45, 2.0], "O260": [-0.06, 1.57, -1.45], "O246": [-2.07, -0.67, 0.53], "O256": [-1.39, 1.7, 0.88], "O251": [-0.19, -2.33, 0.64], "O266": [2.05, -1.12, 0.66], "O223": [-2.02, -0.16, -2.07], "Si198": [-1.71, -2.1, 1.21], "Si216": [-1.05, 1.0, -2.61], "Si206": [1.31, -2.45, 1.24], "C2": [0.49, 0.38, 3.08], "Si201": [-2.84, 0.63, 1.29], "Si212": [1.13, 2.68, -1.65], "O275": [1.95, 2.86, -0.27], "O255": [3.4, 1.04, 0.5], "Si214": [-2.39, 2.95, 0.6], "Si17": [-0.8, 1.67, 3.59], "C3": [-0.36, 3.34, 3.08], "Si20": [1.3, 3.83, 3.48], "Si18": [-1.56, 4.52, 3.68]}}, "change of HSE06's formation energy in a cell of twice the area, eV": 0.07, "higher_forms_without_the_electronic_search": {"r²SCAN": [{"eV_higher": 0.32, "net_spin_moment_mu_B": 0, "new_bonds_angstrom": {"C3–Na283": 2.38, "H187–Na283": 2.29, "Si201–O256": 1.81, "O256–Na283": 2.06, "O260–Na283": 2.51, "O275–Na283": 2.26}, "broken_bonds_angstrom": {"C3–O256": 3.04}}]}}], "agreement_of_the_functionals": {"formation_energies_of_one_sign": "2 of 3"}, "run_times": ["r²SCAN relaxation in our DFT code (282 atoms): 48 s on 16 vCPUs (AMD EPYC).", "search of the defect's forms with the learned potential PET-MAD, 2 runs (283 atoms): 1,130 to 1,475 s each on 16 vCPUs (AMD EPYC).", "r²SCAN single point with a search for lower states in our DFT code (282 atoms): 100 s on 16 vCPUs (AMD EPYC).", "r²SCAN rough single points on the proposed forms in our DFT code, 5 runs (283 atoms): 31 to 145 s each on 16 vCPUs (AMD EPYC 9755, Intel Xeon 6975P-C).", "r²SCAN relaxation in our DFT code, 15 runs (282 to 283 atoms): 11 to 23 s each on one H100.", "relaxations with a learned potential, and not DFT, 4 runs (283 atoms): 12 to 23 s each on one shared H100.", "r²SCAN single point with a search for lower states in our DFT code, 4 runs (283 atoms): 13 to 15 s each on one H100.", "HSE06 relaxation in our DFT code (282 atoms): 221 s on 16 vCPUs (AMD EPYC).", "HSE06 single point with a search for lower states in our DFT code (282 atoms): 29 s on one H200.", "HSE06 relaxation in our DFT code, 6 runs (283 to 565 atoms): 13 to 54 s each on one H100.", "HSE06 single point with a search for lower states in our DFT code, 5 runs (283 atoms): 31 to 57 s each on one H100.", "HISS single point with a search for lower states in our DFT code, 3 runs (283 atoms): 49 to 71 s each on one H100.", "HISS single point with a search for lower states in our DFT code (282 atoms): 53 s on one H200.", "TASK single point with a search for lower states in our DFT code, 3 runs (283 atoms): 11 to 15 s each on one H100.", "TASK single point with a search for lower states in our DFT code (282 atoms): 84 s on 16 vCPUs (AMD EPYC).", "HSE06 relaxation in our DFT code (564 atoms): 32 s on one H200."]}